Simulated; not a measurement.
{"formula": "K2FeTeO6", "space_group": "R-3m", "property": "relaxed structure and formation energy", "method": {"name": "r²SCAN+U (U = 2.5 eV on Fe)", "program": "dft", "known_error": "On oxides and halides with a U in our tests, it missed measured formation enthalpies by 0.03 eV per atom and volumes by 1% on average. Its competing phases and elements may have used any of our builds. Put on one zero, their energies agreed within 0.13 meV per atom in nine of ten, but about one magnetic run in fifty ended in another state."}, "notes": ["A learned potential took the relaxation's first steps, and DFT finished it. No distortion of lower symmetry was looked for, except any that an order of spins or orbitals brings, so the crystal may be unstable against one.", "The values with spin–orbit coupling rest on a further run, with no atom moved and the spins started along c. All the others leave it out.", "The hull is built from a list of measured and predicted phases of these elements, in the same method. Most of those were relaxed by a learned potential and then loosely by DFT, which in a few left the potential's cell as it was.", "The energies of the metals with a U, and of O₂, F₂ and Cl₂, each have a shift that is fitted to measured formation enthalpies.", "The states at the Fermi level are averaged over about 0.1 eV.", "A label such as K1 counts that element's sites, in the structure's order.", "The formation energy is relative to bcc K, Fe's fitted energy, trigonal Te and O₂'s fitted energy.", "Our list of phases has no other structure of this formula, so none was compared.", "r²SCAN+U can choose the wrong magnetic order, or give one to a crystal that really has none."], "caution": "Some of these results are doubtful; see the notes after them.", "structure": {"cell": {"a": 5.712, "c": 28.397}, "sites": [["K", "6c", 0, 0, 0.1262], ["K", "6c", 0, 0, 0.2802], ["Fe", "6c", 0, 0, 0.4017], ["Te", "3a", 0, 0, 0], ["Te", "3b", 0, 0, 0.5], ["O", "18h", 0.1481, 0.8519, 0.4567], ["O", "18h", 0.1595, 0.8405, 0.0392]], "relaxed_in": "r²SCAN+U (U = 2.5 eV on Fe)", "before_relaxation": {"source": "a calculated one from the Open Quantum Materials Database", "space_group": "R-3m", "cell": {"a": 5.725, "c": 28.483}, "sites": [["K", "6c", 0, 0, 0.1273], ["K", "6c", 0, 0, 0.2802], ["Fe", "6c", 0, 0, 0.4027], ["Te", "3a", 0, 0, 0], ["Te", "3b", 0, 0, 0.5], ["O", "18h", 0.1498, 0.8502, 0.4566], ["O", "18h", 0.1598, 0.8402, 0.0392]]}}, "values": {"formation_energy_eV_per_atom": -1.482, "energy_above_hull_meV_per_atom": 93, "band_gap_eV": 0.0, "states_at_fermi_level_per_eV_per_atom": 0.42, "unenhanced_sommerfeld_coefficient_mJ_per_K2_per_mol_of_atoms": 0.99, "density_g_per_cm3": 4.44, "volume_Å3_per_atom": 13.37, "magnetic_order": "antiferromagnetic", "kind_of_order_is_decided_in_this_method": true, "net_moment_μB_per_formula_unit": 0.0, "formation_energy_with_spin_orbit_eV_per_atom": -1.475, "band_gap_with_spin_orbit_eV": 0.0, "states_at_fermi_level_with_spin_orbit_per_eV_per_atom": 0.42, "dimensions_of_bonding": 3, "is_polar": false, "nearest_neighbours_Å": {"Fe–O": 1.91, "Te–O": 1.91, "K–O": 2.71}, "neighbours": {"K1 and K2": "12 O at 2.71 to 3.13 Å", "Fe": "6 O (3 at 1.91 and 3 at 2.14 Å) [FeO₆ octahedron, uneven bonds, angles 73 to 102°]", "Te1 and Te2": "6 O at 1.91 to 1.93 Å [TeO₆ octahedron, angles 83 to 97°]", "O1": "1 Te at 1.91 Å, 1 Fe at 2.14 Å (Te–O–Fe 87°) and 4 K (1 at 2.71, 2 at 2.86 and 1 at 3.00 Å)", "O2": "1 Fe at 1.91 Å, 1 Te at 1.93 Å (Fe–O–Te 171°) and 4 K (2 at 2.88, 1 at 2.93 and 1 at 3.13 Å)"}, "shortest_distances_of_other_pairs_Å": {"K–Fe": 3.33, "K–K": 3.9}, "lowest_mixture_of_other_formulas": [{"formula": "K2TeO4", "space_group": "C2/c", "share_of_atoms": 0.7, "formation_energy_eV_per_atom": -1.643, "structure_is_from": "our own calculations"}, {"formula": "Fe2O3", "space_group": "R-3c", "share_of_atoms": 0.25, "formation_energy_eV_per_atom": -1.703, "structure_is_from": "the Materials Project"}, {"formula": "O2", "share_of_atoms": 0.05}], "energy_above_that_mixture_meV_per_atom": 93}, "notes_on_the_results": {"notes": ["Through its 6 O, Fe shares a face with 1 Te, and corners with 3 Te. Through its 6 O, Te1 shares corners with 6 Fe. Through its 6 O, Te2 shares faces with 2 Fe. That count leaves out K.", "Occupations of the d shells' natural orbitals, out of 1 for each spin, with U = 2.5 eV on Fe: Fe, majority 1.00, 0.99 × 2, 0.95 × 2 and minority 0.24 × 2, 0.15 × 2, 0.14.", "The electrons with a U may settle in several states, and this is the lowest that a search found in this cell.", "The crystal comes out as a metal with its U, which suits insulators: a U favours moments, and an order of charges or orbitals that would open a gap can be missed."]}, "run_times": {"relaxation_and_ground_state": ["The learned potential PET-OMat, first guess at the structure, which DFT may not use (20 atoms): 11 s on 4 vCPUs (AMD EPYC).", "r²SCAN+U single point, 9 runs: from 15 s (20 atoms, 108 k-points, light settings) to 41 s (20 atoms, 108 k-points, spin-polarised, light settings) on 4 vCPUs (Intel Xeon), summing to 3.9 min.", "r²SCAN+U single point, 14 runs (spin-polarised): from 11 s (20 atoms, 64 k-points, light settings) to 42 s (40 atoms, 64 k-points, light settings) on 16 vCPUs, summing to 5.1 min.", "r²SCAN+U search for the lowest filling of the orbitals, 2 runs (16 k-points, spin-polarised, light settings): 64 s (20 atoms) and 75 s (40 atoms) on 4 vCPUs (Intel Xeon).", "r²SCAN+U relaxation, 2 runs (spin-polarised): 35 s (40 atoms, 100 k-points, 5 steps) and 39 s (20 atoms, 196 k-points, 6 steps) on 16 vCPUs (Intel Xeon).", "r²SCAN+U single point with band energies (40 atoms, 196 k-points, bands at 59 k-points, spin-polarised): 95 s on 16 vCPUs (Intel Xeon).", "r²SCAN+U single point with density of states (40 atoms, 49 k-points, 392-point k-mesh for the density of states, spin-polarised): 74 s on 16 vCPUs (Intel Xeon).", "r²SCAN+U+SOC single point with density of states (40 atoms, 49 k-points, 392-point k-mesh for the density of states): 2.8 min on 16 vCPUs (Intel Xeon).", "Together these used 3.6 vCPU-hours."]}}